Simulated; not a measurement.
{"step": "CF2O* → CFO* + F*", "face": "Ir(211)", "about": "Part of a network of reactions for the thermal atomic layer deposition of Ir on itself. The slab was cut from the crystal at rev-vdW-DF2's lattice (a = 3.859 Å), and is 8.5 Å thick, with its lowest 50% of atoms held. It has (111) terraces three atoms wide, between (100) steps. In rev-vdW-DF2's tests of this slab with Cl, CO and an adatom, a finer k-mesh than the energies' moved an energy of adsorption by up to 0.008 eV (0.4%), a wider cell (where the site was the same) by 0.009 eV (0.5%), and more held layers by 0.02 eV (1.2%), where the percentages are of those energies' mean size.", "method": "Plane-wave PAW DFT in our DFT code. rev-vdW-DF2 made the structures and vibrations, from starts that learned potentials proposed, and r²SCAN+rVV10, optB88-vdW and RPBE are single points on those structures. optB88-vdW is close kin to rev-vdW-DF2, so their agreement shows little, and RPBE has no dispersion, so it binds large fragments too weakly. A star marks what is adsorbed. Each fragment is alone in its cell on a clean face, where a film that grows is crowded and rough. Energies are electronic, with no zero-point energy unless they say so. The slab is Ir72, with its lowest 36 atoms held, in a cell of 1.09 nm² by 25 Å, with a dipole correction. Its k-mesh is 2×2 shifted for structures and 3×3 shifted for energies, which are extrapolated from a Gaussian smearing of 0.2 eV. Each energy had a search for lower electronic states. rev-vdW-DF2's also tested for a magnet, and the other methods have spin only where it found one. Wavenumbers are with the slab held still, so by the reduced mass the stretch of a bond to one of its atoms is too low, by up to about half where that atom is much the lighter. Reactants and products are each at their lowest found, and apart, from runs that aren't among those timed here. Free molecules and solids were relaxed in rev-vdW-DF2 too, in cells and meshes of their own, and each method has one cutoff for them and the slab. Atoms count as bonded within 1.22 times the sum of their covalent radii plus 0.1 Å, and hollows of different stacking aren't told apart.", "search": "The learned potential PET-MAD began 18 scans and 40 guesses with the bonds half made, and refined the lowest, which it also tried at 24 other places. Another learned potential climbed from 32 copies of the lowest tops. DFT tried 3 of the lowest paths, and a lower one may exist. Moves between sites and conformers are taken to be faster than the step. One calculator jumped between all these structures, which is the likely cause of any warning on its trajectory's energy.", "known_errors": ["Against 15 barriers of small molecules on Ru, Rh, Ir and NiAl, derived from measurements (three are those of functionals that match molecular beams, one of them RPBE), the mean absolute error was 0.41 eV (46% of the mean size) in rev-vdW-DF2, 0.50 (55%) in r²SCAN+rVV10, 0.35 (39%) in optB88-vdW and 0.16 (18%) in RPBE. On average rev-vdW-DF2 put the 7 from the gas 0.56 eV (77%) too low, the 5 splittings on the surface 0.29 eV (31%) too low and the 3 recombinations 0.28 eV (22%) too high. In rev-vdW-DF2, 29 differences between them of over 0.2 eV (0.87 on average) were 58% off, and 86% had the right sign. So rev-vdW-DF2 missed our pass mark (0.2 eV and 25%, with differences under 50% off and 85% right in sign). RPBE met it. Trends between faces are barely tested. No measured case had a halogen, a precursor or a large ligand, or was on Mo or a silicide.", "A random 162 steps were searched again on PET-MAD alone, about three times as hard and from another seed. In rev-vdW-DF2 its top was over 0.1 eV lower (about 14% of a typical barrier) in 24, and that much higher in 11. Only 10 of the lower ones were converged saddles that lead to the products, and those were at most 0.5 eV lower.", "As a test of the program alone, VASP made r²SCAN+rVV10 single points on the same structures for 1099 steps of smaller fragments without spin. Its barriers differed from our DFT code's by a mean 0.004 eV (0.6% of their mean size), and by at most 0.03."], "outcome": "The top is a saddle that was converged on DFT's forces, with a negative curvature along its mode. DFT relaxations from its two sides gave the structures before and after it. Those could stop at 0.05 eV/Å, so either may be a shelf and no true minimum.", "top_above_the_reactants_eV": {"rev-vdW-DF2": 0.31, "r²SCAN+rVV10": 0.27, "optB88-vdW": 0.3, "RPBE": 0.38, "range": "0.11 eV, 35% of their mean size (0.04 eV without RPBE)"}, "top_above_the_free_molecule_eV": {"rev-vdW-DF2": -0.78, "r²SCAN+rVV10": -1.05, "optB88-vdW": -0.81, "RPBE": -0.05, "range": "1.00 eV, 149% of their mean size (0.27 eV without RPBE)", "signs": "agree"}, "reaction_energy_eV": {"rev-vdW-DF2": -1.09, "r²SCAN+rVV10": -1.23, "optB88-vdW": -1.12, "RPBE": -1.1, "range": "0.14 eV, 12% of their mean size (0.14 eV without RPBE)", "signs": "agree"}, "rates": {"about": "By transition-state theory, at kT/h over the highest in free energy of the top and the two sides, with no tunnelling, diffusion or count of equivalent paths. Where two fragments meet, a constant is per site, and is to be multiplied by both coverages. The adsorbate's atoms vibrate harmonically on a rigid slab, with imaginary modes and those under 50 cm⁻¹ raised to that, which understates the entropy of what is loosely bound.", "°C": [200, 300, 400], "forward": {"rev-vdW-DF2_zero_point_change_to_the_top_eV": -0.02, "rev-vdW-DF2_prefactor_over_the_top_at_300_°C_per_s": "4.4e+12", "log10_rate_constant_per_s": {"rev-vdW-DF2": [9.6, 10.2, 10.6], "r²SCAN+rVV10": [10.0, 10.5, 10.8], "optB88-vdW": [9.6, 10.2, 10.6], "RPBE": [8.8, 9.5, 10.0], "range": [1.2, 1.0, 0.8], "range_without_RPBE": [0.4, 0.3, 0.2]}}, "backward": {"rev-vdW-DF2_zero_point_change_to_the_top_eV": 0.0, "rev-vdW-DF2_prefactor_over_the_top_at_300_°C_per_s": "2.3e+12", "log10_rate_constant_per_s": {"rev-vdW-DF2": [-2.5, 0.1, 1.9], "r²SCAN+rVV10": [-3.6, -0.9, 1.1], "optB88-vdW": [-2.7, -0.1, 1.7], "RPBE": [-3.3, -0.6, 1.3], "range": [1.1, 1.0, 0.8], "range_without_RPBE": [1.1, 1.0, 0.8]}}, "from_the_gas": {"about": "Of an ideal gas that is trapped at every collision, and then either leaves or takes this step, on 15 sites a nm².", "collisions_per_site_and_s_at_10_Pa": [9900.0, 9000.0, 8300.0], "log10_chance_per_collision": {"rev-vdW-DF2": [0.0, 0.0, 0.0], "r²SCAN+rVV10": [0.0, 0.0, 0.0], "optB88-vdW": [0.0, 0.0, 0.0], "RPBE": [-3.9, -3.9, -3.8], "range": [3.9, 3.9, 3.8], "range_without_RPBE": [0.0, 0.0, 0.0]}}}, "in_rev-vdW-DF2": {"apart": {"CF2O*": "O to 1 Ir; C to 1 Ir", "F*": "F to 2 Ir", "CFO*": "O to 1 Ir; C to 1 Ir"}, "along_the_path": {"before": {"eV_against_the_top_on_the_structures_mesh": -0.31, "parting_C2–F4_Å": 1.38, "bonded": "O to 1 Ir; C to 1 Ir"}, "top": {"eV_against_the_top_on_the_structures_mesh": 0.0, "parting_C2–F4_Å": 1.7, "bonded": "O to 1 Ir; C to 1 Ir; F to 1 Ir"}, "after": {"eV_against_the_top_on_the_structures_mesh": -0.97, "parting_C2–F4_Å": 2.75, "bonded": "O to 1 Ir; C to 1 Ir; F to 2 Ir"}}, "at_the_top": {"bonds_to_the_slab_Å": {"O1–Ir(s)": [2.1], "C2–Ir(s)": [2.03], "F4–Ir(s)": [2.22]}, "own_bonds_Å": {"O1–C2": 1.27, "C2–F3": 1.33, "C2–F4": 1.7}, "bader_charge_e": -0.68, "bader_charges_e": {"O1": -1.05, "C2": 1.51, "F3": -0.62, "F4": -0.52}, "work_function_eV": {"clean": 5.53, "with_it": 5.96}, "d_band_centre_of_the_bonded_atoms_when_clean_eV": -1.9, "largest_move_of_a_slab_atom_Å": 0.08, "wavenumbers_cm-1": "208i 58 97 151 216 352 364 390 574 722 1088 1329", "structure_Å": "O1 0.00 0.00 1.82; C2 1.00 -0.77 1.67; F3 2.08 -0.46 2.38; F4 0.66 -2.34 2.22; Ir(s) -1.10 -0.27 0.05; Ir(s) 1.06 -2.02 0.06"}}, "notes": ["No barrier was sought between the gas and its adsorbed state."], "run_times": ["a search for a fragment's poses with the learned potential PET-MAD (76 atoms): 748 s on 16 vCPUs (Intel Xeon).", "a search for a step's saddles with the learned potential PET-MAD (76 atoms): 599 s on 16 vCPUs (AMD EPYC).", "rev-vdW-DF2 search for a saddle and its ends in our DFT code, with the learned potential PET-MAD choosing the steps (76 atoms): 767 s on 16 vCPUs (AMD EPYC).", "rev-vdW-DF2 relaxation of a slab in our DFT code (72 atoms): 37 s on 16 vCPUs (AMD EPYC).", "rev-vdW-DF2 single point on a slab in our DFT code, with a search for lower electronic states, 3 runs (72 to 76 atoms): 23 to 629 s each on 16 vCPUs (AMD EPYC, Intel Xeon).", "r²SCAN+rVV10 single point on a slab in our DFT code, with a search for lower electronic states, 2 runs (72 to 76 atoms): 120 to 422 s each on 16 vCPUs (AMD EPYC, Intel Xeon).", "optB88-vdW single point on a slab in our DFT code, with a search for lower electronic states, 2 runs (72 to 76 atoms): 48 to 69 s each on 16 vCPUs (AMD EPYC).", "RPBE single point on a slab in our DFT code, with a search for lower electronic states, 2 runs (72 to 76 atoms): 37 to 45 s each on 16 vCPUs (AMD EPYC).", "searches for saddles and their ends with a learned potential, and not DFT (76 atoms): 27 s on one shared H100.", "rev-vdW-DF2 force constants of an adsorbate by finite differences in our DFT code (76 atoms): 842 s on 16 vCPUs (Intel Xeon)."]}